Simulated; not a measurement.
{"formula": "Nb2CAs", "space_group": "P6_3/mmc", "property": "sound speeds, the Debye temperature, and rough estimates of the thermal conductivity", "method": {"name": "Christoffel's equation for sound, starting from the crystal as relaxed in SCAN", "program": "VASP 6.6.1", "run_in": "SCAN", "by_quantity": ["Debye temperature, longitudinal speed of sound, transverse speed of sound: SCAN, from the elastic constants"], "in_general": "The elastic constants, from strained cells in the ground state's own method, give the speeds and the Debye temperature. Cahill's model gives the conductivity of a glass, and Slack's formula a rough one for the crystal, with no scattering calculated and the anharmonicity guessed from Poisson's ratio. In our test on 51 measured crystals, with r²SCAN's elastic constants, Slack's was typically off by a factor of 2.6, either way. The ground state's own program gives the stresses. Our own scripts fit the elastic constants to them, and apply the published formulas."}, "values": {"longitudinal_sound_speed_of_a_polycrystal_in_km/s": 7.0, "shear_sound_speed_of_a_polycrystal_in_km/s": 4.04, "Debye_mean_of_the_sound_speeds_in_km/s": 4.46, "highest_sound_speed_in_any_direction_in_km/s": 7.4, "lowest_sound_speed_in_any_direction_in_km/s": 3.52, "acoustic_impedance_of_a_polycrystal_in_MRayl": 55.6, "Debye_temperature_from_the_elastic_constants_in_K": 547, "least_lattice_thermal_conductivity_at_300_K_by_Cahill's_model_in_W/(m_K)": 1.17, "lattice_thermal_conductivity_at_300_K_by_Slack's_formula_in_W/(m_K)": null}, "structure": {"cell": {"a": 3.327, "c": 11.898}, "sites": [["Nb", "4f", "1/3", "2/3", 0.5944], ["C", "2a", 0, 0, 0], ["As", "2c", "1/3", "2/3", 0.25]], "relaxed_in": "SCAN", "starting_structure": "a calculated one from the Materials Project"}, "notes_on_the_results": {"notes": ["Sound, from the elastic constants by VASP's SCAN: in a polycrystal 7.00 km/s lengthwise and 4.04 in shear, from a bulk modulus of 217 GPa, a shear modulus of 129 GPa and a density of 7.94 g/cm³. Its acoustic impedance is 55.6 MRayl.", "The three waves' speeds in km/s are 6.62, 4.65 and 3.81 along a; 6.85, 4.65 and 4.65 along c. Over all directions they range from 3.52 to 7.40.", "Debye temperature: 547 K, from a mean speed of 4.46 km/s, which is over the single crystal's directions and weights the slowest waves most.", "Cahill's model gives 1.17 W/(m K) at 300 K for the conductivity that its lattice would have as a glass, which is roughly the least that it could have.", "In SCAN it is a metal, whose electrons carry and scatter heat, so Slack's estimate is left out."]}, "run_times": {"this_calculation": ["The learned potential PET-OMat, finite-difference Hessian to precondition DFT's relaxation, 4 runs (8 atoms): 10 s each on 4 vCPUs (AMD EPYC), summing to 40 s.", "VASP, SCAN relaxation in a fixed cell for the elastic constants, 2 runs (8 atoms, 2,400 k-points, 3 steps): 12 to 14 min each on 16 vCPUs (AMD EPYC).", "VASP, SCAN relaxation in a fixed cell for the elastic constants, 2 runs (8 atoms, 2,400 k-points, 3 steps): 33 to 39 min each on 32 vCPUs (AMD EPYC).", "Together these used 45 vCPU-hours."]}}